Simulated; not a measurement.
{"formula": "TlFe3(SO4)2(OH)6", "space_group": "R-3m", "property": "a calculation that gave no result", "of": {"calculation": "Bader's analysis"}, "method": {"name": "Bader's analysis, for the crystal as relaxed in r²SCAN+U (U = 2.5 eV on Fe)", "program": "dft"}, "notes": ["The remaining notes are on the crystal's structure and ground state.", "In our tests on oxides, the gap in r²SCAN with a U missed measured ones by 0.5 eV on average, and was about as often too wide as too narrow.", "r²SCAN+U can choose the wrong magnetic order, or give one to a crystal that really has none."], "caution": "The crystal's structure or ground state is in some doubt; see the notes after the results.", "structure": {"cell": {"a": 7.365, "c": 17.638}, "sites": [["Tl", "3a", 0, 0, 0], ["Fe", "9d", 0.5, 0, 0.5], ["H", "18h", 0.1382, 0.8618, 0.5557], ["S", "6c", 0, 0, 0.3053], ["O", "6c", 0, 0, 0.3882], ["O", "18h", 0.1097, 0.8903, 0.7235], ["O", "18h", 0.1281, 0.8719, 0.1373]], "relaxed_in": "r²SCAN+U (U = 2.5 eV on Fe)", "starting_structure": "a measured one from the Crystallography Open Database"}, "ground_state": {"method": "r²SCAN+U", "program": "dft", "energy_above_hull_meV_per_atom": 0, "magnetic_order": "ferrimagnetic", "kind_of_order_is_decided_in_this_method": false}, "notes_on_the_results": {"notes": ["The DFT code has no result, since this run didn't finish.", "The remaining notes are on the crystal's structure and ground state.", "The crystal's relaxation began in space group R32 with 26 atoms in the primitive cell, and ended within 0.03 Å of the higher symmetry of space group R-3m.", "The magnetic order is undecided, since the lowest states are too close to rank with confidence.", "The gap depends on the order: in r²SCAN+U and on the same k-points, another state, with opposed spins and no net moment, has a gap that is 0.17 eV wider.", "A non-collinear magnetic order, of which none was calculated, is likely to be lower.", "In its magnetic order, a distortion shifts atoms by up to 0.01 Å, which is averaged out in the structure that is given."]}, "run_times": {"this_calculation": ["r²SCAN+U single point with Bader charges, stopped by an error, 3 runs (26 atoms, 6×6×6 k-mesh, spin-polarised): 2.6 to 4.1 min each on 16 vCPUs (AMD EPYC), summing to 9.4 min."]}}